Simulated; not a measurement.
{"formula": "YTi(PO4)2", "space_group": "C2", "property": "magnetic ordering temperature, exchange couplings and magnons", "method": {"name": "r²SCAN+U (U = 1.4 eV on Ti) fit to collinear orders' energies, with a classical Monte Carlo", "program": "The DFT code and UppASD 6.0.2", "known_error": "On oxides and fluorides with a U it was mostly too low, and came within a quarter of the measured ordering temperature for 7 of 9 in our first test but only 1 of 11 in a second, where it gave 0.1 to 2 times the measured one, and it was far too high for a ferromagnetic iodide."}, "notes": ["These values belong to the calculated collinear order, which may well not be the real one, and another order would have others.", "The couplings are from the energies of collinear orders, with the relaxed crystal held. 10 runs were made, in cells of up to 24 atoms. The k-meshes have 30 to 45 points.", "The model leaves out anisotropy, which can hold a collinear order against a small gain.", "The Curie–Weiss temperature is much rougher than an ordering temperature, and can have the wrong sign where couplings compete.", "A coupling's neighbours are the number of such pairs that an atom of its first site has, on average.", "With the same couplings, quantum spins S would have mean-field and Curie–Weiss temperatures (S + 1)/S times as large as these classical ones.", "With a U the couplings and magnons may still be too strong. Classical spins order too low, which can hide that in the temperature.", "The remaining notes are on the crystal's structure and ground state.", "r²SCAN+U can choose the wrong magnetic order, or give one to a crystal that really has none.", "A U can give moments to a compound with one d electron that really has none, as it does the metal SrVO₃, and VO₂, whose ions really pair."], "caution": "Some of these results are doubtful; see the notes after them.", "structure": {"cell": {"a": 7.818, "b": 5.245, "c": 7.04, "beta": 92.36}, "sites": [["Y", "2a", 0, 0, 0], ["Ti", "2b", 0, 0.9534, 0.5], ["P", "4c", 0.1362, 0.4493, 0.2628], ["O", "4c", 0.0068, 0.2262, 0.2809], ["O", "4c", 0.0451, 0.7112, 0.2566], ["O", "4c", 0.2206, 0.3978, 0.0741], ["O", "4c", 0.2424, 0.9406, 0.5633]], "relaxed_in": "r²SCAN+U (U = 1.4 eV on Ti)", "starting_structure": "a calculated one from the Alexandria database"}, "values": {"curie_temperature_K": null, "mean_field_temperature_K": null, "curie_weiss_temperature_K": -0.38, "model_keeps_the_order": false, "magnon_bandwidth_meV": null, "mean_spins_with_what_they_induce_μB": {"Ti": 1.0}, "chief_couplings": [{"pair": "Ti–Ti", "distance_Å": 4.71, "neighbours": 4, "J_meV": 0.07}, {"pair": "Ti–Ti", "distance_Å": 5.24, "neighbours": 2, "J_meV": -0.17}, {"pair": "Ti–Ti", "distance_Å": 7.04, "neighbours": 2, "J_meV": -0.03}, {"pair": "Ti–Ti", "distance_Å": 8.33, "neighbours": 4, "J_meV": 0.0}, {"pair": "Ti–Ti", "distance_Å": 8.78, "neighbours": 4, "J_meV": 0.0}]}, "ground_state": {"method": "r²SCAN+U", "program": "dft", "energy_above_hull_meV_per_atom": 44, "magnetic_order": "ferromagnetic", "kind_of_order_is_decided_in_this_method": false}, "notes_on_the_results": {"notes": ["They are fitted to E = −Σ J e·e over pairs of unit vectors, so a positive J favours parallel spins. There are 5 couplings, out to 8.8 Å, which take in those of longer bonds. The fit has no separate term for 3 bonds within that reach, the shortest at 7.82 Å, so their couplings are either missing or taken in by others. They have as many terms as there are energies, so nothing tests the fit. One of the orders lies 0.25 meV per spin below the calculated order.", "All of one atom's couplings add up to: Ti −0.10 meV.", "Cooled in UppASD, the model ends in a spiral with a period of about 9.1 Å, 0.26 meV per spin below this order. In that state the Ti–Ti pairs at 4.71 Å that are parallel in this order have a mean cosine of +0.20, and the Ti–Ti pairs at 5.24 Å that are parallel in this order have a mean cosine of −0.92.", "In a classical Monte Carlo (UppASD) the cooled state orders at 0.73 K, against 1.6 K in mean field. Since that state isn't the collinear order that was calculated, neither of its temperatures is given as a value.", "The remaining notes are on the crystal's structure and ground state.", "The crystal's relaxation moved far from the starting structure.", "The magnetic order is undecided, since the lowest states are too close to rank with confidence.", "The gap depends on the order: in r²SCAN+U and on the same k-points, another state, with opposed spins and no net moment, has a gap that is 0.15 eV wider."]}, "run_times": {"this_property": ["r²SCAN+U single point, 6 runs (24 atoms, spin-polarised): from 29 s (30 k-points) to 34 s (36 k-points) on 4 vCPUs (AMD EPYC), summing to 3.1 min.", "r²SCAN+U single point, 4 runs (24 atoms, spin-polarised): from 14 s (32 k-points) to 18 s (45 k-points) on 16 vCPUs (AMD EPYC), summing to 64 s.", "UppASD, classical Heisenberg Monte Carlo temperature scan with the model's ground state (1 spin and 8 couplings per cell, supercells of some thousands of spins): 22 s on 16 vCPUs (Intel Xeon).", "Together these used 35 vCPU-minutes."]}}